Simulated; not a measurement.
{"formula": "CmTc2O8", "space_group": "P-3m1", "property": "relaxed structure and formation energy", "method": {"name": "r²SCAN+rVV10", "program": "dft", "known_error": "On compounds of Pa to Cm in our tests, with or without rVV10, it missed over 50 measured formation enthalpies by 0.07 to 0.08 eV per atom and 147 volumes by 2.2% on average."}, "notes": ["DFT took every step of the relaxation. No distortion of lower symmetry was looked for, except any that an order of spins or orbitals brings, so the crystal may be unstable against one.", "The values with spin–orbit coupling rest on a further run, with no atom moved and the spins started along c. All the others leave it out. With Pa to Cm we haven't tested the coupling's effect on the formation energy against measurement, and it can differ much between functionals and between programs.", "The hull is built from a list of measured and predicted phases of these elements, in the same method. Most of those were relaxed by a learned potential and then loosely by DFT, which in a few left the potential's cell as it was.", "In our tests the cohesive energies of 22 transition metals missed by 0.4 eV per atom on average, and a compound carries its elements' errors in proportion.", "In our tests the cohesive energies of Th to Cm missed by up to 1 eV per atom.", "The density takes Tc's mass number as 98.", "The density takes Cm's mass number as 247.", "The states at the Fermi level are averaged over about 0.1 eV.", "A label such as O1 counts that element's sites, in the structure's order.", "Nearly all the compounds of Cm from which the hull is built are copies of like elements' compounds, so a missing competing phase is likelier than usual.", "Without a U, r²SCAN+rVV10 can turn an insulating oxide or halide with moments into a metal."], "caution": "Some of these results are doubtful; see the notes after them.", "structure": {"cell": {"a": 6.282, "c": 4.909}, "sites": [["Cm", "1a", 0, 0, 0], ["Tc", "2d", "1/3", "2/3", 0.3596], ["O", "2d", "1/3", "2/3", 0.7055], ["O", "6i", 0.1805, 0.8195, 0.2502]], "relaxed_in": "r²SCAN+rVV10", "before_relaxation": {"source": "a guess, made by putting other elements into another crystal's structure, with its cell estimated from like compounds, by learned potentials and a fit to DFT's volumes", "space_group": "P-3", "cell": {"a": 6.363, "c": 5.102}, "sites": [["Cm", "1a", 0, 0, 0], ["Tc", "2d", "1/3", "2/3", 0.328], ["O", "2d", "1/3", "2/3", 0.6526], ["O", "6g", 0.1742, 0.365, 0.224]]}}, "values": {"formation_energy_eV_per_atom": -1.966, "energy_above_hull_meV_per_atom": 0, "cohesive_energy_eV_per_atom": 5.62, "band_gap_eV": 0.0, "states_at_fermi_level_per_eV_per_atom": 0.39, "unenhanced_sommerfeld_coefficient_mJ_per_K2_per_mol_of_atoms": 0.92, "density_g_per_cm3": 5.65, "volume_Å3_per_atom": 15.25, "magnetic_order": "ferromagnetic", "kind_of_order_is_decided_in_this_method": true, "net_moment_μB_per_formula_unit": 8.0, "formation_energy_with_spin_orbit_eV_per_atom": -1.957, "band_gap_with_spin_orbit_eV": 0.0, "states_at_fermi_level_with_spin_orbit_per_eV_per_atom": 0.52, "dimensions_of_bonding": 2, "is_polar": false, "nearest_neighbours_Å": {"Tc–O": 1.7, "Cm–O": 2.32}, "neighbours": {"Cm": "6 O at 2.32 Å [CmO₆ octahedron, angles 86 to 94°]", "Tc": "4 O (1 at 1.70 and 3 at 1.75 Å) [TcO₄ tetrahedron]", "O1": "1 Tc at 1.70 Å", "O2": "1 Tc at 1.75 Å and 1 Cm at 2.32 Å"}, "shortest_distances_of_other_pairs_Å": {"Tc–Tc": 3.88}, "lowest_mixture_of_other_formulas": [{"formula": "Tc2O7", "space_group": "Pbca", "share_of_atoms": 0.654, "formation_energy_eV_per_atom": -1.387, "structure_is_from": "the Materials Project"}, {"formula": "Cm5Tc2O12", "space_group": "C2/m", "share_of_atoms": 0.345, "formation_energy_eV_per_atom": -3.003, "structure_is_by_analogy": true}], "energy_above_that_mixture_meV_per_atom": -21}, "notes_on_the_results": {"notes": ["The crystal's relaxation began in space group P-3 with 11 atoms in the primitive cell, and ended within 0.03 Å of the higher symmetry of space group P-3m1.", "Through its 6 O, Cm shares corners with 6 Tc. Through its 4 O, Tc shares corners with 3 Cm.", "The strongest bonds, judged by their lengths, form layers, and the shortest contact between those is O–O at 3.14 Å.", "The formation energy is relative to antiferromagnetic distorted double hcp Cm, hcp Tc and O₂ molecules.", "Another structure of this formula, one built by analogy with a form of NdTc₂O₈, in space group Fm-3m, lies 1 meV per atom below the crystal, which counts as a tie, and its volume is about 30% larger.", "Technetium and curium have no stable isotopes, so this crystal is radioactive.", "Its Fermi level lies about 0.6 eV above a gap of about 1.9 eV, with 1 electron between them for every 11 atoms.", "r²SCAN+rVV10 can choose the wrong magnetic order in a metal."]}, "run_times": {"relaxation_and_ground_state": ["r²SCAN+rVV10 single point, 2 runs (11 atoms, spin-polarised): 30 s (80 k-points, light settings) and 37 s (48 k-points) on 4 vCPUs (Intel Xeon).", "r²SCAN+rVV10 single point, 15 runs (spin-polarised, light settings): from 8 s (11 atoms, 80 k-points) to 49 s (22 atoms, 72 k-points) on 16 vCPUs, summing to 5.5 min.", "r²SCAN+rVV10 relaxation, 6 runs (spin-polarised): from 48 s (11 atoms, 588 k-points, 2 steps) to 6.9 min (11 atoms, 240 k-points, 16 steps) on 16 vCPUs (Intel Xeon), summing to 18 min.", "r²SCAN+rVV10 single point with band energies, 2 runs (11 atoms, 588 k-points, spin-polarised): 49 s (bands at 230 k-points) and 51 s (bands at 18 k-points) on 16 vCPUs (Intel Xeon).", "r²SCAN+rVV10 single point with density of states (11 atoms, 150 k-points, 1,200-point k-mesh for the density of states, spin-polarised): 29 s on 16 vCPUs (Intel Xeon).", "r²SCAN+rVV10+SOC single point with density of states (11 atoms, 150 k-points, 1,200-point k-mesh for the density of states): 2.9 min on 16 vCPUs (Intel Xeon).", "Together these used 7.7 vCPU-hours."]}}